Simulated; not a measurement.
{"formula": "KPb2Br5", "space_group": "P2_1/c", "property": "electric field gradients and quadrupole couplings", "method": {"name": "r²SCAN+rVV10", "program": "dft", "known_error": "In our tests on 74 crystals, 83 quadrupole couplings of various elements lay typically 10% from the measured ones, and within 25% four times in five, though small ones can be far off."}, "notes": ["The gradients are for atoms at rest. Vzz is the tensor's principal value of largest size. A coupling is the size of eQVzz/h, for the isotope's tabulated quadrupole moment Q (Stone, IAEA, INDC(NDS)-0833, 2021). A site's number counts its element's sites in the structure's order.", "Spin–orbit coupling is left out, which can move the gradients at and beside Pb. In our tests it moved some heavy elements' by next to nothing, and Bi's in Bi₂Se₃ by over half.", "We haven't compared a gradient at Pb1 and Pb2 with measurement, so the known error doesn't cover it.", "The remaining notes are on the crystal's structure and ground state.", "Without spin–orbit coupling, the gap in r²SCAN+rVV10 of a halide of Tl or Pb is typically about 10% too narrow.", "With spin–orbit coupling a gap in r²SCAN+rVV10 is usually too narrow, so it needn't be nearer the real one than the gap without."], "caution": "Some of these results are doubtful; see the notes after them.", "values": {"sites": {"K": {"Vzz_1e21_V_per_m2": 0.8, "asymmetry": 0.41, "isotope": "39K", "quadrupole_coupling_size_MHz": 1.16, "highest_NQR_line_MHz": 0.598}, "Pb1": {"Vzz_1e21_V_per_m2": -7.06, "asymmetry": 0.57}, "Pb2": {"Vzz_1e21_V_per_m2": 3.86, "asymmetry": 0.74}, "Br1": {"Vzz_1e21_V_per_m2": -8.47, "asymmetry": 0.77, "Vzz_axis": "at 84° to its shortest bond (to Pb)", "isotope": "79Br", "quadrupole_coupling_size_MHz": 63.2, "highest_NQR_line_MHz": 34.6}, "Br2": {"Vzz_1e21_V_per_m2": -8.69, "asymmetry": 0.86, "Vzz_axis": "at 73° to its shortest bond (to Pb)", "isotope": "79Br", "quadrupole_coupling_size_MHz": 64.8, "highest_NQR_line_MHz": 36.2}, "Br3": {"Vzz_1e21_V_per_m2": 5.76, "asymmetry": 0.11, "Vzz_axis": "at 23° to its shortest bond (to Pb)", "isotope": "79Br", "quadrupole_coupling_size_MHz": 43.0, "highest_NQR_line_MHz": 21.5}, "Br4": {"Vzz_1e21_V_per_m2": -8.36, "asymmetry": 0.37, "Vzz_axis": "at 87° to its shortest bond (to Pb)", "isotope": "79Br", "quadrupole_coupling_size_MHz": 62.4, "highest_NQR_line_MHz": 31.9}, "Br5": {"Vzz_1e21_V_per_m2": 10.6, "asymmetry": 0.14, "Vzz_axis": "at 13° to its shortest bond (to Pb)", "isotope": "79Br", "quadrupole_coupling_size_MHz": 79.4, "highest_NQR_line_MHz": 39.8}}}, "structure": {"cell": {"a": 9.214, "b": 8.318, "c": 13.005, "beta": 90.01}, "sites": [["K", "4e", 0.0078, 0.0516, 0.3289], ["Pb", "4e", 0.2446, 0.5717, 0.4937], ["Pb", "4e", 0.4892, -0.0082, 0.6766], ["Br", "4e", 0.043, 0.1803, 0.083], ["Br", "4e", 0.267, 0.1548, 0.8122], ["Br", "4e", 0.2632, 0.6885, 0.7211], ["Br", "4e", 0.2749, 0.5376, 0.9981], ["Br", "4e", 0.4569, 0.1657, 0.0979]], "relaxed_in": "r²SCAN+rVV10", "starting_structure": "a calculated one from the Materials Project"}, "ground_state": {"method": "r²SCAN+rVV10", "program": "dft", "energy_above_hull_meV_per_atom": 0, "magnetic_order": "none"}, "notes_on_the_results": {"notes": ["By Löwdin's projections, Br1's p orbital along the axis of Vzz holds 1.92 electrons, and the two across it 1.79 each on average; Br2's p orbital along the axis of Vzz holds 1.90 electrons, and the two across it 1.79 each on average; Br5's p orbital along the axis of Vzz holds 1.73 electrons, and the two across it 1.83 each on average. These counts move charge from anions to cations, so they compare only between sites with like neighbours, and to about 0.03 electron. In our tests an imbalance of under 0.2 electron followed the gradient poorly.", "Where the asymmetry is near 1, Vzz's sign and axis say little.", "The remaining notes are on the crystal's structure and ground state.", "Learned potentials relaxed some other structures of this formula and put them higher, and DFT didn't calculate them, so one may still be lower.", "The ground state's band edges weren't searched for again with spin–orbit coupling, so its gap with that may be too wide."]}, "run_times": {"this_property": ["r²SCAN+rVV10 single point with electric field gradients (32 atoms, 36 k-points): 19 s on 16 vCPUs (AMD EPYC).", "r²SCAN+rVV10 single point (32 atoms, 36 k-points): 34 s on 16 vCPUs (AMD EPYC).", "Together these used 14 vCPU-minutes."]}}